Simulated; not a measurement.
{"formula": "Y4Ni3Si", "space_group": "Pmm2", "property": "Bader charges", "method": {"name": "r²SCAN, with Bader's analysis of the density", "program": "our DFT code", "known_error": "In our tests on over 100 crystals, our DFT code's and VASP's mean charges of an element differed by 0.01 e in the median, and by about 0.3 e at most, in perchlorates, where our DFT code's match a calculation with all the electrons."}, "notes": ["A Bader charge is not an oxidation state: in a salt it's usually smaller, and in an alloy it also counts how the atoms share the space.", "Our own script averages the atoms' charges, and gives any maximum of the density on a bond between two like atoms of a non-metal or metalloid to those atoms.", "Electrons between the atoms, as in an electride, count as an atom's unless the density has a maximum there."], "values": {"mean_charges_e": {"Y": 1.53, "Ni": -1.5, "Si": -1.63}, "mean_basin_volumes_Å3": {"Y": 17.0, "Ni": 23.8, "Si": 26.4}}, "structure": {"cell": {"a": 3.967, "b": 4.027, "c": 10.397}, "sites": [["Y", "1a", 0, 0, 0], ["Y", "1b", 0, 0.5, 0.2845], ["Y", "1c", 0.5, 0, 0.5005], ["Y", "1d", 0.5, 0.5, 0.7791], ["Ni", "1a", 0, 0, 0.7072], ["Ni", "1b", 0, 0.5, 0.5769], ["Ni", "1c", 0.5, 0, 0.2073], ["Si", "1d", 0.5, 0.5, 0.0752]], "relaxed_in": "r²SCAN", "starting_structure": "a calculated one from the Alexandria database"}, "ground_state": {"method": "r²SCAN", "program": "our DFT code", "energy_above_hull_meV_per_atom": 30, "magnetic_order": "none"}, "run_times": {"this_property": ["Our DFT code, r²SCAN single point with Bader charges (8 atoms, 528 k-points): 38 s on 4 vCPUs (AMD EPYC)."]}}